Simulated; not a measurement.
{"formula": "CrSb2", "space_group": "Pnnm", "property": "a calculation that gave no result", "of": "an insulator's band gap by Slater's half-occupation idea, a semilocal stand-in for GW", "method": {"name": "the DFT-1/2 method, starting from the crystal as relaxed in HSE06", "program": "Our DFT code for the ground state", "in_general": "Ferreira, Marques and Teles's method (2008) adds to PBEsol the change in an atom's potential on losing half an electron, cut off to give the widest gap. It is self-consistent, without spin–orbit coupling. Against Tran and Blaha's measured gaps (2017), ours average 0.3 eV too wide for 32 semiconductors (at worst 1.0), and too narrow for five wide-gap oxides (0.5), seven wide-gap halides (1.0), and copper(I) oxide and halides (0.9). Quantum ESPRESSO 7.5's atomic code gives that change in the potential, and VASP the levels. Our own scripts trim the change, add it to the PAW data, choose the shells and radii, and find the band edges."}, "notes": ["Its times may leave out other runs that it had begun."], "structure": {"cell": {"a": 6.194, "b": 7.001, "c": 3.257}, "sites": [["Cr", "2a", 0, 0, 0], ["Sb", "4g", 0.1696, 0.3645, 0]], "relaxed_in": "HSE06", "starting_structure": "a measured one from the Crystallography Open Database"}, "notes_on_the_results": {"notes": ["PBEsol-1/2 corrects the shells at the top of the valence bands, and the crystal is plainly a metal, which has no such top."]}}